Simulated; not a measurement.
{"formula": "Tb6FeSb2", "space_group": "P-62m", "property": "surface energy and work function", "of": {"face": "(0 0 0 1)", "terminations": ["Tb3Fe, with Tb3Sb2 at 2.07 Å beneath it as cut", "Tb3Sb2, with Tb3Fe at 2.07 Å beneath it as cut"]}, "method": {"name": "r²SCAN+rVV10 on a slab", "program": "our DFT code", "known_error": "In our r²SCAN tests on four faces of Fe and Ni, work functions were 0.25 to 1.0 eV too low, and Fe's mean surface energy matched measurement; other magnets' are untested."}, "notes": ["The surface stress is rough: in our test on one face of a metal, it went from 0.8 to 1.9 N/m with the mesh and the thickness.", "The moments are sizes, for each element's outermost atoms, however deep those lie. Each is within a sphere whose radius is about 0.4 of its atom's shortest bond, so a change in that bond at the face changes the value by that alone.", "The cut breaks 15.4 Tb–Tb (3.56 to 3.59 Å), 10.2 Tb–Sb (3.25 Å) and 5.1 Tb–Fe (2.85 Å) bonds per nm², for the two new faces together.", "The slab's two sides differ, so its energy and stress are their means, and any pair of numbers is in the order of the terminations.", "The slab is bare and stoichiometric. A learned potential (PET-OMat) chose its cut and starting positions, from which r²SCAN+rVV10 relaxed it, with its middle held. A reconstruction may have been missed, and no other thickness was tried.", "The values leave out spin–orbit coupling.", "The remaining notes are on the crystal's structure and ground state.", "Tb is calculated as trivalent, with its 4f electrons held in the core, so their moment and levels are left out. Its PAW file is pslibrary's, regenerated with an added f projector that was set by agreement with VASP.", "r²SCAN puts the magnetic metals Cr, Fe and Co too low in energy beside many of their compounds, so one that has been made can seem unstable, most of all where that element is among its competing phases.", "The ground state's values with spin–orbit coupling are our DFT code's without it, plus the changes that VASP finds in r²SCAN, since our DFT code can't add it with our PAW files that hold 4f electrons in the core.", "r²SCAN+rVV10 can give a metal moments that are too large, or that the real one lacks, and can choose the wrong order."], "caution": "Some of these results are doubtful; see the notes after them.", "values": {"mean_surface_energy_J_per_m2": 1.32, "work_function_eV": [3.05, 3.27], "mean_tensile_surface_stress_averaged_over_directions_N_per_m": 1.3, "outer_atoms_move_out_from_slab_middle_A": [{"Tb": 0.08, "Fe": -0.74}, {"Tb": 0.04, "Sb": -0.07}], "moment_within_spheres_of_topmost_atoms_μB": [{"Fe": 0.65}, {"Fe": 2.69}], "their_moment_within_spheres_in_the_crystal_μB": [{"Fe": 2.67}, {"Fe": 2.67}]}, "structure": {"cell": {"a": 8.222, "c": 4.146}, "sites": [["Tb", "3f", 0.405, 0, 0], ["Tb", "3g", 0.7622, 0, 0.5], ["Fe", "1a", 0, 0, 0], ["Sb", "2d", "1/3", "2/3", 0.5]], "relaxed_in": "r²SCAN+rVV10", "starting_structure": "a calculated one from the Materials Project", "slab": {"atoms": 27, "thickness_A": 12.4, "surface_cell": {"a": 8.22, "b": 8.22, "gamma": 120.0}}}, "ground_state": {"method": "r²SCAN+rVV10", "program": "our DFT code", "energy_above_hull_meV_per_atom": 28, "magnetic_order_without_4f_moments": "ferrimagnetic", "kind_of_order_is_decided_in_this_method": false}, "notes_on_the_results": {"notes": ["The slab was started in the crystal's magnetic order, and no other was tried at the face. Some Fe atoms near a face lost over 1.5 μB. That may be real, but the run may also have settled in a higher state, which would make its values false.", "The remaining notes are on the crystal's structure and ground state.", "The magnetic order is undecided, since the lowest states are too close to rank with confidence.", "Its lanthanide's own metal may have a lower magnetic order or stacking than we have counted, which could raise the energy above the hull slightly."]}, "run_times": {"this_property": ["The learned potential PET-OMat, first guess at the structure, which DFT may not use (9 atoms): 12 s on 4 vCPUs (AMD EPYC).", "The learned potential PET-OMat, screening and relaxations of candidate slabs, 3 runs (at most 96 atoms): from 20 s (1 face) to 2.6 min (10 faces) on 16 vCPUs (Intel Xeon), summing to 3.3 min.", "Our DFT code, r²SCAN+rVV10 relaxation in a fixed cell, 3 runs (spin-polarised, cell with vacuum): from 2.4 min (18 atoms, 45 k-points, 6 steps) to 8.8 min (27 atoms, 25 k-points, 11 steps) on 16 vCPUs (Intel Xeon), summing to 18 min.", "Our DFT code, r²SCAN+rVV10 single point, 6 runs (spin-polarised): from 53 s (9 atoms, 784 k-points) to 14 min (27 atoms, 56 k-points, cell with vacuum) on 16 vCPUs (Intel Xeon), summing to 35 min.", "Together these used 15 vCPU-hours.", "These runs were for 3 cuts of its faces together."]}}